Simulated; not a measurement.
{"formula": "SrSnO3", "space_group": "I4/mcm", "property": "Seebeck coefficient against doping and temperature", "of": {"carriers": "holes"}, "method": {"name": "Boltzmann equation at a constant relaxation time, on HSE06's bands with spin–orbit coupling, as our own script fitted them to its levels and r²SCAN's", "program": "The DFT code and BoltzTraP2 26.3.1"}, "notes": ["BoltzTraP2 interpolated the bands from 150 k-points that symmetry leaves distinct, and misses further points near the edges by about 2 meV.", "Each mass is that of one parabolic band with as many holes and the same conductivity or Seebeck coefficient.", "The values without an axis are for grains of all orientations side by side.", "While one sign of carrier conducts, the coefficient depends on how the relaxation time changes with energy, and not on its length. The second set of values has scattering in proportion to the density of states, which in doped crystals missed measurements by more, nearly always falling short, and sometimes had the wrong sign.", "Doping only moves the Fermi level in the static crystal's bands, which is crude at 10²¹ per cm³. Phonon drag and polarons are left out, and whether the crystal can be so doped or so heated isn't calculated.", "The remaining notes are on the crystal's structure and ground state.", "A real form can lie above another if it is made at high pressure or temperature. DFT can also misrank two forms, as r²SCAN puts rutile above anatase, and hcp Co above bcc.", "The gap in r²SCAN is typically 20 to 30% too narrow, by our tests."], "caution": "Some of these results are doubtful; see the notes after them.", "values": {"net_doping_per_cm3": [1e+18, 1e+19, 1e+20, 1e+21], "seebeck_coefficient_microvolt_per_K": {"300 K": [741, 543, 345, 155], "600 K": [809, 610, 412, 216], "900 K": [847, 648, 450, 253]}, "seebeck_coefficient_with_scattering_by_density_of_states_microvolt_per_K": {"300 K": [705, 507, 312, 134], "600 K": [782, 584, 386, 191], "900 K": [816, 618, 419, 221]}, "seebeck_coefficient_by_axis_microvolt_per_K": {"a": {"300 K": [741, 543, 346, 157], "600 K": [813, 614, 416, 221], "900 K": [855, 656, 458, 261]}, "c": {"300 K": [741, 542, 345, 153], "600 K": [805, 607, 409, 212], "900 K": [840, 641, 443, 245]}}, "conductivity_over_relaxation_time_1e18_per_ohm_m_s": {"300 K": [0.014, 0.14, 1.4, 13], "600 K": [0.012, 0.12, 1.2, 12], "900 K": [0.01, 0.1, 1.0, 10]}, "conductivity_over_relaxation_time_by_axis_1e18_per_ohm_m_s": {"a": {"300 K": [0.0092, 0.092, 0.92, 8.7], "600 K": [0.0083, 0.083, 0.83, 8.1], "900 K": [0.0074, 0.074, 0.74, 7.2]}, "c": {"300 K": [0.022, 0.22, 2.2, 21], "600 K": [0.02, 0.2, 2.0, 19], "900 K": [0.017, 0.17, 1.7, 16]}}, "fermi_level_below_the_valence_band_top_eV": {"300 K": [-0.16, -0.1, -0.04, 0.04], "600 K": [-0.37, -0.25, -0.13, 0.0], "900 K": [-0.6, -0.42, -0.24, -0.06]}, "conductivity_mass_in_electron_masses": {"300 K": [2.1, 2.1, 2.1, 2.2], "600 K": [2.3, 2.3, 2.3, 2.4], "900 K": [2.7, 2.7, 2.7, 2.8]}, "seebeck_mass_in_electron_masses": {"300 K": [6.8, 6.8, 6.8, 6.4], "600 K": [5.7, 5.8, 5.7, 5.5], "900 K": [5.1, 5.1, 5.1, 5.0]}, "highest_power_factor_over_relaxation_time_1e10_W_per_m_K2_s": {"300 K": 31, "600 K": 55, "900 K": 65}, "doping_at_that_power_factor_per_cm3": {"300 K": 9e+20, "600 K": 1e+21, "900 K": 1e+21}, "seebeck_coefficient_at_that_power_factor_microvolt_per_K": {"300 K": 160, "600 K": 216, "900 K": 253}, "gap_of_these_bands_eV": 3.48}, "structure": {"cell": {"a": 5.675, "c": 8.225}, "sites": [["Sr", "4b", 0, 0.5, 0.25], ["Sn", "4c", 0, 0, 0], ["O", "4a", 0, 0, 0.25], ["O", "8h", 0.1979, 0.6979, 0]], "relaxed_in": "r²SCAN", "starting_structure": "a calculated one from the Materials Project"}, "ground_state": {"method": "r²SCAN", "program": "dft", "energy_above_hull_meV_per_atom": 7, "magnetic_order": "none"}, "notes_on_the_results": {"notes": ["The bands are r²SCAN's, corrected by a fit to HSE06's own levels at 74 k-points. Near the edges the fit misses a point that is left out of it by about 9 meV, on average.", "The bands have a gap of 3.48 eV, against a gap of 2.56 eV in r²SCAN with spin–orbit coupling.", "Within 0.3 eV of their top, the valence bands have maxima at the zone-boundary point k = (0, 0, 1) (one valley), at the zone-boundary point k = (0.5, 0.5, 0) (one valley, 0.01 eV lower), at Γ (one valley, 0.03 eV lower) and at the zone-boundary point k = (0.5, 0.5, 0) (2 valleys, 0.28 eV lower). Here k is in the reciprocal axes of the conventional cell. Valleys with a barrier of under 15 meV between them count as one.", "The highest power factor is sought among the dopings of 10¹⁷ to 10²¹ per cm³ that give the coefficient the carriers' own sign, and leave the Fermi level within 0.5 eV of the gap. At 600 and 900 K it is still rising at one of those limits.", "The remaining notes are on the crystal's structure and ground state.", "The crystal lies 7 meV per atom above another structure of this formula, a measured one (COD 9014162) in space group Pnma."], "on_the_method": {"known_error": "In our only tests with gaps over 1 eV in r²SCAN, on three oxides and TiCoSb, whose gaps reach 2.2 eV, it fell short of all 14 measured coefficients, typically by a third."}}, "run_times": {"this_property": ["r²SCAN+SOC single point with band energies, 3 runs (10 atoms, 75 k-points): from 10 s (bands at 19 k-points) to 21 s (bands at 121 k-points) on 16 vCPUs, summing to 52 s.", "r²SCAN+SOC single point with band energies, 2 runs (10 atoms, 75 k-points): 12 s (bands at 6 k-points) and 13 s (bands at 11 k-points) on 4 vCPUs (AMD EPYC).", "Gaussian-process model of a hybrid's correction to the bands, 4 runs: 2 s each on 4 vCPUs (Intel Xeon), summing to 8 s.", "HSE06+SOC single point with band energies, 3 runs (10 atoms, 3×3×3 k-mesh, light settings): from 49 s (bands at 20 k-points) to 87 s (bands at 28 k-points) on 16 vCPUs (AMD EPYC), summing to 3.4 min.", "BoltzTraP2, band interpolation and Boltzmann transport (10 atoms, 12 bands, 150 irreducible k-points): 6 s on 4 vCPUs (Intel Xeon).", "BoltzTraP2, band interpolation and search for valleys (10 atoms, 12 bands, 150 irreducible k-points): 3 s on 4 vCPUs (Intel Xeon).", "Together these used 71 vCPU-minutes."]}}